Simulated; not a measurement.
{"formula": "Ag2CdO4", "space_group": "I4_1/a", "property": "point defect", "of": {"defect": "Co on Cd's site"}, "method": {"name": "HSE06 supercell at one k-point, with the atoms held where r²SCAN left them after a search in PBEsol, and corrected for its size", "program": "VASP 6.6.1, with our DFT code for the band gap and the permittivities, and pydefect 0.10.1 for the correction", "known_error": "Twelve levels of V to Ni in five semiconductors, none an oxide or halide, lay 0.2 eV too near the valence band on average and up to 0.75."}, "notes": ["Charges from +3 to −1 were calculated, in a supercell of 70 atoms whose images lie 10.0 Å apart. There, at one mean-value k-point, away from Γ, VASP relaxed 32 defect structures with PBEsol, and then, with r²SCAN, the best at each charge that the defect held. A relaxation stops, often at its first step in the second functional, once it is predicted to gain under 4 meV more in the first or 8 meV in the second, and that gain is counted. One that runs out of steps may have up to 50 meV left. The size correction (after Kumagai and Oba) uses a static permittivity of 11.9 to 16.8 by axis.", "VASP then ran HSE06 on four of the defect's structures and on the perfect cell, with the atoms held. Those are the states that were stable in r²SCAN or might become so, with any other spin that lay lowest in PBEsol but that neither of the two could hold, and the hybrid hasn't tested any other charge. The valence-band top is the perfect cell's highest level, moved by r²SCAN's step from its k-point to the true top, and the gap of 2.2 eV is HSE06's by our DFT code.", "Where Co has a partly filled d or f shell, its levels are less sure, since its structures and spins come from semilocal functionals, and a hybrid too can misplace such a shell.", "Only the nearest neighbours are listed, so longer bonds may be left out.", "The remaining notes are on the crystal's structure and ground state.", "The gap of an oxide of Zn, Cd, In or tetravalent Sn in r²SCAN is often half the real one."], "caution": "Some of these results are doubtful; see the notes after them.", "values": {"host_band_gap_eV": 2.15, "stable_charges": [1, 0], "transition_levels": [{"charges": "+1/0", "above_valence_band_eV": 0.99, "below_conduction_band_eV": 1.16}]}, "structure": {"origin_choice": 2, "cell": {"a": 5.874, "c": 10.033}, "sites": [["Ag", "8c", 0, 0, 0], ["Cd", "4b", 0, 0.25, 0.625], ["O", "16f", 0.1541, 0.0503, 0.8245]], "relaxed_in": "r²SCAN", "starting_structure": "a guess, made by putting other elements into another crystal's structure, and relaxing or resizing it with learned potentials"}, "ground_state": {"method": "r²SCAN", "program": "our DFT code", "energy_above_hull_meV_per_atom": 0, "magnetic_order": "none"}, "notes_on_the_results": {"notes": ["As the Fermi level rises through the gap, the defect's charge goes from +1 to 0. (+1/0) lies 0.99 eV above the valence-band top and 1.16 eV below the conduction-band bottom. No negative state was found to be stable in the gap.", "Counting from the valence-band top, the study from r²SCAN's energies, in the same gap, has (+2/+1) at 0.54 eV; (+1/0) at 1.34 eV. Not all of that study's levels are settled.", "At a charge of +1, with four unpaired electrons and 79% of the atoms' spin on one Co, it has 6 O at 2.02 to 2.13 Å, where Cd had 8 O at 2.40 to 2.49 Å (of which 2 O are now 2.85 Å away), and lies 0.4 Å off the site. At a charge of 0, with three unpaired electrons and 92% of the atoms' spin on one Co, it has 6 O at 2.13 to 2.19 Å, where Cd had 8 O at 2.40 to 2.49 Å (of which 2 O are now 2.82 Å away), and lies 0.3 Å off the site.", "In r²SCAN another spin lay about as low at a charge of +2. The hybrid may not have been run with that spin, so such a charge may be more stable than it seems here."]}, "run_times": {"this_property": ["Our DFT code, r²SCAN single point (14 atoms, 4×4×4 k-mesh): 5 s on 4 vCPUs (AMD EPYC).", "Our DFT code, HSE06 single point with band energies (14 atoms, 5×5×5 k-mesh, bands at 2 k-points): 81 s on 16 vCPUs (AMD EPYC).", "Our DFT code, r²SCAN single point with band energies (14 atoms, 5×5×5 k-mesh, bands at 4 k-points): 9 s on 4 vCPUs (AMD EPYC).", "Our DFT code, r²SCAN DFPT Γ-point phonons, permittivity and Born charges with their ground state (14 atoms, 128 k-points, further k-points of its own for the field's response): 59 s on 16 vCPUs (AMD EPYC).", "pydefect, finite-size charge corrections, 36 runs: 2 to 5 s each on 4 vCPUs, summing to 93 s.", "Its runs, timed or not, include those on the perfect crystal, and the semilocal search for the defect's structures."]}}